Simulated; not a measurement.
{"material": "TaSi₂ on c-BN(001)", "family": "contacts to nitride semiconductors", "design": {"semiconductor": "c-BN", "face": "(001)", "contact": "TaSi2"}, "name": "TaSi₂ on c-BN(001)", "semiconductor": "c-BN", "semiconductor_face": "(001)", "contact": "TaSi2", "contact_structure": "CrSi₂ type", "contact_space_group": "P6_222", "spin": "none, so any magnetic order is left out", "terminating_element": null, "segregated_element": null, "method": "Periodic cells of alternating semiconductor and contact, each with two interfaces and its own orientation of the contact, which takes the strain. The learned potential PET-MAD chose each cell's endings and arrangement. Our DFT code then relaxed all but the semiconductor's middle in r²SCAN (PAW, 480 eV). A barrier joins r²SCAN's Fermi level to the bulk's HSE06 band edges through the electrostatic potential in that middle, with spin–orbit coupling in the valence edge. It and the interface energy are means of the cell's two interfaces. The interface energy is against the bulk semiconductor and the strained contact, whose strain energy is the learned potential's, at the chemical potentials given, which are in the middle of any range that is left free, and against the pure element for any added atoms. That with no reservoir has each cell at the potentials that favour it least, of those that the two crystals allow. A relaxation has settled once its forces are under 0.12 eV/Å and the next step promises under 0.03 eV, or once they are under 0.35 eV/Å and two steps have gained under 0.03 eV.", "check_against_measurements": {"summary": "This method failed its comparison with measurements on such contacts. Against published electron barriers of 13 contacts on GaN and AlN, it was 1.16 eV off (root mean square), though studies of n-type and p-type layers differ by more than that among themselves. Within one study, the difference between two contacts was 1.00 eV off, which is worse than the 0.42 eV of predicting none. AlGaN₂, BN, most compounds and interface energies are unchecked. That comparison came before the search was made to favour stoichiometric faces, and a rerun of most of its cases was still worse than predicting none. The calculated gaps of GaN and AlN are 3.15 and 5.61 eV, against a measured 3.43 (Liu et al., MRS Proceedings) and 6.02 (Physical Review B 82, 075208, 2010). So these values are this method's, and aren't known to be a real contact's.", "properties": {}}, "notes": ["with one cell, the barrier is that of the arrangement found, and another search could give a different one", "every interface is clean and at 0 K; the search lets the outer 3 to 4 Å of each crystal mix, which for a reactive metal can take up most or all of the contact, as that may be only 11 Å thick", "the search is short and can miss the lowest arrangement, and the barriers have no image lowering or band bending", "the k-mesh is shifted to leave out the zone's centre, so states at a band's very edge aren't sampled; a negative barrier means that the Fermi level lies in the band, and its size is rough", "VASP supplied the band edges' small steps from the k-mesh to the true extrema, and the spin–orbit shift", "in choosing the cells, any more or less N than a stoichiometric face has was priced at whichever end of the semiconductor's range of chemical potentials favours it least"], "electron_barrier_eV": 2.67, "hole_barrier_eV": 3.12, "hse06_band_gap_eV": 5.78, "interface_energy_J_per_m2": 4.33, "interface_energy_with_no_reservoir_J_per_m2": 4.4, "values_are": "means over the cells", "cells_without_a_result": 0, "barrier_standard_error_eV": 0.27, "barrier_standard_error_is": "from the 0.27 eV by which such a contact's cells usually scatter", "chemical_potentials_against_the_elements_eV": {"B": -1.32, "N": -1.32, "Ta": -0.69, "Si": -0.35}, "cells": [{"contact_face": "(10-11)", "contact_strains_percent": [6.9, -1.1], "area_angstrom2": 39.2, "formula": "B54N54Si21Ta10", "electron_barrier_eV": 2.67, "hole_barrier_eV": 3.12, "interface_energy_J_per_m2": 4.33, "k_mesh": [6, 4, 1], "largest_force_eV_per_angstrom": 0.331, "relaxation_settled": true, "thickest_mixed_layer_angstrom": 0.0, "contact_atoms": 31, "contact_atoms_over_3.6_angstrom_from_the_semiconductors": 18, "structure_from_the_learned_potential": {"lattice_angstrom": [[-5.11, 0.0, 0.0], [-2.555, -7.665, 0.0], [0.224, -0.917, 28.781]], "species": ["Si", "Ta", "Si", "Ta", "Ta", "Si", "Si", "Si", "N", "N", "N", "B", "B", "B", "B", "B", "B", "N", "N", "N", "N", "N", "N", "B", "B", "B", "B", "B", "B", "N", "N", "N", "N", "N", "N", "B", "B", "B", "B", "B", "B", "N", "N", "N", "N", "N", "N", "B", "B", "B", "B", "B", "B", "N", "N", "N", "N", "N", "N", "B", "B", "B", "B", "B", "B", "N", "N", "N", "N", "N", "N", "B", "B", "B", "B", "B", "B", "N", "N", "N", "N", "N", "N", "B", "B", "B", "B", "B", "B", "N", "N", "N", "N", "N", "N", "B", "B", "B", "B", "B", "B", "N", "N", "N", "N", "N", "N", "B", "B", "B", "B", "B", "B", "N", "N", "N", "Si", "Si", "Ta", "Si", "Si", "Si", "Ta", "Si", "Ta", "Ta", "Si", "Si", "Si", "Si", "Si", "Si", "Ta", "Ta", "Ta", "Si", "Si", "Si", "Si"], "cartesian_positions_angstrom": [[-1.359, -0.429, -11.45], [-2.609, -2.603, -10.948], [-2.679, -5.124, -10.877], [-6.399, -7.264, -10.352], [-5.301, -4.61, -9.747], [-3.874, -6.741, -9.482], [-1.326, -2.024, -8.749], [-3.844, -2.04, -8.743], [-3.849, -0.228, -8.166], [-6.442, -5.014, -8.137], [-1.279, -0.214, -8.094], [-5.089, -0.064, -7.251], [-2.586, -0.065, -7.246], [-5.246, -5.096, -7.244], [-2.325, -5.091, -7.137], [-5.166, -2.524, -7.12], [-2.52, -2.525, -7.104], [-5.11, -6.393, -6.382], [-2.554, -6.389, -6.378], [-5.101, -3.828, -6.335], [-2.57, -3.838, -6.326], [-5.116, -1.273, -6.25], [-2.564, -1.274, -6.237], [-3.834, -6.381, -5.453], [-6.375, -6.396, -5.425], [-3.833, -3.835, -5.404], [-6.377, -3.832, -5.383], [-3.835, -1.282, -5.358], [-1.285, -1.269, -5.363], [-6.385, -5.115, -4.532], [-3.831, -5.114, -4.534], [-6.39, -7.654, -4.51], [-3.832, -7.65, -4.518], [-3.836, -2.567, -4.501], [-1.278, -2.559, -4.504], [-5.108, -5.117, -3.612], [-5.106, -2.564, -3.602], [-2.552, -5.115, -3.61], [-2.56, -2.563, -3.602], [-2.554, 0.014, -3.603], [-0.001, 0.017, -3.603], [-5.11, -3.832, -2.71], [-5.11, -1.278, -2.71], [-2.555, -3.832, -2.71], [-2.555, -1.278, -2.71], [-5.11, -6.387, -2.71], [-2.555, -6.387, -2.71], [-3.832, -6.387, -1.807], [-3.832, -3.832, -1.807], [-6.387, -6.387, -1.807], [-1.278, -3.832, -1.807], [-1.278, -1.278, -1.807], [-3.832, -1.278, -1.807], [-3.832, -5.11, -0.903], [-3.832, -2.555, -0.903], [-6.387, -5.11, -0.903], [-1.278, -2.555, -0.903], [-1.278, 0.0, -0.903], [-3.832, 0.0, -0.903], [0.0, 0.0, 0.0], [-2.555, -5.11, 0.0], [-2.555, 0.0, 0.0], [-5.11, -5.11, 0.0], [-5.11, -2.555, 0.0], [-2.555, -2.555, 0.0], [-2.555, -6.387, 0.903], [-2.555, -3.832, 0.903], [-5.11, -6.387, 0.903], [-5.11, -3.832, 0.903], [-5.11, -1.278, 0.903], [-2.555, -1.278, 0.903], [-3.832, -1.278, 1.807], [-6.387, -6.387, 1.807], [-1.278, -1.278, 1.807], [-3.832, -6.387, 1.807], [-3.832, -3.832, 1.807], [-1.278, -3.832, 1.807], [-3.832, 0.0, 2.71], [-6.387, -5.11, 2.71], [-1.278, 0.0, 2.71], [-3.832, -5.11, 2.71], [-3.832, -2.555, 2.71], [-1.278, -2.555, 2.71], [-2.552, -2.555, 3.597], [-2.559, 0.005, 3.601], [-5.112, -2.554, 3.602], [0.006, 0.003, 3.601], [-2.553, -5.111, 3.602], [-5.11, -5.114, 3.599], [-5.116, -6.386, 4.508], [-2.548, -6.388, 4.51], [-2.563, -1.277, 4.501], [-5.105, -3.838, 4.506], [-2.552, -3.831, 4.501], [-5.108, -1.272, 4.504], [-3.833, -6.381, 5.374], [-1.28, -1.275, 5.374], [-3.822, -3.83, 5.387], [-6.386, -3.842, 5.386], [-3.835, -1.273, 5.4], [-6.386, -6.386, 5.41], [-3.846, -7.646, 6.278], [-3.83, -5.115, 6.286], [-1.266, -2.566, 6.278], [-3.823, -2.531, 6.296], [-6.394, -5.126, 6.34], [-6.384, -7.654, 6.357], [-0.032, -0.025, 7.13], [-5.109, -2.663, 7.128], [-5.098, -5.12, 7.18], [-2.572, -5.044, 7.216], [-2.52, -2.542, 7.207], [-5.092, -7.66, 7.26], [-2.652, -3.782, 8.056], [-2.352, -1.271, 8.12], [-4.987, -6.381, 8.166], [-0.507, -1.27, 8.708], [-3.201, -6.401, 8.891], [-4.555, -3.814, 9.089], [-3.316, -1.547, 9.664], [-2.011, -3.817, 9.808], [-5.838, -6.04, 9.851], [-4.957, -0.097, 10.98], [-5.12, -2.699, 11.261], [-3.735, -4.968, 11.559], [-2.465, -2.061, 12.111], [-5.034, -7.161, 12.015], [-6.302, -4.291, 12.665], [-2.346, -6.41, 13.254], [-4.868, -1.249, 13.351], [-3.704, -3.466, 13.909], [-2.502, -0.608, 14.368], [-4.953, -5.664, 14.388], [-1.141, -2.783, 15.002], [-7.492, -7.528, 15.614], [-2.483, -4.953, 15.588], [-3.67, -2.047, 16.163], [-4.895, -4.208, 16.758], [-4.85, -6.795, 16.691]]}, "structure_relaxed_in_r2scan": {"lattice_angstrom": [[-5.11, 0.0, 0.0], [-2.555, -7.665, 0.0], [0.107, -0.899, 28.784]], "species": ["Si", "Ta", "Si", "Ta", "Ta", "Si", "Si", "Si", "N", "N", "N", "B", "B", "B", "B", "B", "B", "N", "N", "N", "N", "N", "N", "B", "B", "B", "B", "B", "B", "N", "N", "N", "N", "N", "N", "B", "B", "B", "B", "B", "B", "N", "N", "N", "N", "N", "N", "B", "B", "B", "B", "B", "B", "N", "N", "N", "N", "N", "N", "B", "B", "B", "B", "B", "B", "N", "N", "N", "N", "N", "N", "B", "B", "B", "B", "B", "B", "N", "N", "N", "N", "N", "N", "B", "B", "B", "B", "B", "B", "N", "N", "N", "N", "N", "N", "B", "B", "B", "B", "B", "B", "N", "N", "N", "N", "N", "N", "B", "B", "B", "B", "B", "B", "N", "N", "N", "Si", "Si", "Ta", "Si", "Si", "Si", "Ta", "Si", "Ta", "Ta", "Si", "Si", "Si", "Si", "Si", "Si", "Ta", "Ta", "Ta", "Si", "Si", "Si", "Si"], "cartesian_positions_angstrom": [[-1.31, -0.466, -11.421], [-2.571, -2.619, -10.95], [-2.683, -5.151, -10.89], [-6.379, -7.248, -10.367], [-5.266, -4.611, -9.716], [-3.864, -6.776, -9.507], [-1.336, -2.06, -8.731], [-3.838, -2.064, -8.779], [-3.844, -0.226, -8.171], [-6.428, -4.982, -8.131], [-1.283, -0.225, -8.098], [-5.09, -0.066, -7.279], [-2.584, -0.066, -7.268], [-5.183, -5.095, -7.291], [-2.396, -5.082, -7.201], [-5.057, -2.531, -7.125], [-2.594, -2.516, -7.117], [-5.109, -6.395, -6.387], [-2.559, -6.384, -6.388], [-5.098, -3.826, -6.335], [-2.576, -3.826, -6.335], [-5.109, -1.28, -6.262], [-2.569, -1.276, -6.243], [-3.839, -6.384, -5.466], [-6.378, -6.398, -5.457], [-3.839, -3.833, -5.417], [-6.374, -3.83, -5.416], [-3.838, -1.268, -5.374], [-1.281, -1.276, -5.385], [-6.386, -5.116, -4.534], [-3.834, -5.107, -4.536], [-6.389, -7.652, -4.508], [-3.834, -7.655, -4.522], [-3.832, -2.556, -4.501], [-1.278, -2.566, -4.505], [-5.105, -5.116, -3.623], [-5.109, -2.561, -3.607], [-2.56, -5.116, -3.625], [-2.555, -2.56, -3.607], [-2.555, 0.01, -3.614], [-0.004, 0.011, -3.616], [-5.11, -3.832, -2.71], [-5.11, -1.278, -2.71], [-2.555, -3.832, -2.71], [-2.555, -1.278, -2.71], [-5.11, -6.387, -2.71], [-2.555, -6.387, -2.71], [-3.832, -6.387, -1.807], [-3.832, -3.832, -1.807], [-6.387, -6.387, -1.807], [-1.278, -3.832, -1.807], [-1.278, -1.278, -1.807], [-3.832, -1.278, -1.807], [-3.832, -5.11, -0.903], [-3.832, -2.555, -0.903], [-6.387, -5.11, -0.903], [-1.278, -2.555, -0.903], [-1.278, 0.0, -0.903], [-3.832, 0.0, -0.903], [0.0, 0.0, 0.0], [-2.555, -5.11, 0.0], [-2.555, 0.0, 0.0], [-5.11, -5.11, 0.0], [-5.11, -2.555, 0.0], [-2.555, -2.555, 0.0], [-2.555, -6.387, 0.903], [-2.555, -3.832, 0.903], [-5.11, -6.387, 0.903], [-5.11, -3.832, 0.903], [-5.11, -1.278, 0.903], [-2.555, -1.278, 0.903], [-3.832, -1.278, 1.807], [-6.387, -6.387, 1.807], [-1.278, -1.278, 1.807], [-3.832, -6.387, 1.807], [-3.832, -3.832, 1.807], [-1.278, -3.832, 1.807], [-3.832, 0.0, 2.71], [-6.387, -5.11, 2.71], [-1.278, 0.0, 2.71], [-3.832, -5.11, 2.71], [-3.832, -2.555, 2.71], [-1.278, -2.555, 2.71], [-2.555, -2.556, 3.611], [-2.558, 0.002, 3.616], [-5.11, -2.558, 3.612], [0.002, 0.004, 3.612], [-2.553, -5.113, 3.607], [-5.111, -5.108, 3.61], [-5.117, -6.382, 4.512], [-2.552, -6.386, 4.508], [-2.556, -1.276, 4.518], [-5.111, -3.838, 4.514], [-2.55, -3.838, 4.508], [-5.109, -1.272, 4.511], [-3.833, -6.376, 5.398], [-1.274, -1.279, 5.407], [-3.822, -3.836, 5.41], [-6.391, -3.851, 5.416], [-3.837, -1.277, 5.423], [-6.394, -6.388, 5.431], [-3.837, -7.636, 6.298], [-3.829, -5.116, 6.297], [-1.266, -2.57, 6.293], [-3.828, -2.539, 6.31], [-6.395, -5.135, 6.345], [-6.395, -7.656, 6.37], [-0.034, -0.038, 7.148], [-5.116, -2.721, 7.145], [-5.1, -5.106, 7.207], [-2.579, -5.046, 7.238], [-2.522, -2.532, 7.231], [-5.094, -7.658, 7.301], [-2.621, -3.77, 8.064], [-2.347, -1.275, 8.135], [-5.016, -6.387, 8.187], [-0.474, -1.261, 8.723], [-3.263, -6.342, 9.01], [-4.506, -3.801, 9.076], [-3.322, -1.526, 9.659], [-1.98, -3.819, 9.835], [-5.862, -6.023, 9.883], [-5.001, -0.137, 10.983], [-5.23, -2.676, 11.18], [-3.813, -4.988, 11.511], [-2.542, -2.079, 12.081], [-5.122, -7.151, 12.07], [-6.346, -4.298, 12.628], [-2.398, -6.412, 13.218], [-4.944, -1.261, 13.357], [-3.788, -3.49, 13.872], [-2.581, -0.632, 14.373], [-5.071, -5.682, 14.395], [-1.228, -2.809, 14.982], [-7.568, -7.538, 15.6], [-2.582, -4.963, 15.576], [-3.754, -2.069, 16.144], [-4.982, -4.218, 16.772], [-4.936, -6.787, 16.715]]}}], "notes_on_the_results": {"notes": ["the search could add or remove atoms at the chemical potentials given, as if from a reservoir, and the interface energy includes what that gained; had the two crystals been their only source, with pure elements left over, the same cells would give 4.40 J/m², or less if those elements reacted in turn"]}, "run_times": ["structure search with the learned potential PET-MAD (139 atoms): 675 s on 16 vCPUs (Intel Xeon).", "r²SCAN relaxation in our DFT code (139 atoms): 170 s on 16 vCPUs (AMD EPYC).", "r²SCAN single point in our DFT code (139 atoms): 222 s on 16 vCPUs (AMD EPYC)."]}